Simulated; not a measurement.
{"formula": "Sc2NiAg", "space_group": "Fm-3m", "property": "orbital make-up of the electronic states", "method": {"name": "r²SCAN, with Löwdin's projections of the states", "program": "our DFT code", "known_error": "In our tests on 61 crystals, our DFT code and VASP agreed within 0.05 eV on a centre and 1 point on a share nine times in ten, but another choice of orbitals often changes a share by 10 to 60% of itself, and typically moves a centre by 0.1 eV, or by 0.3 for an early metal's d and 0.7 for a metal's p."}, "notes": ["Our DFT code projects the states on free atoms' orbitals, made orthogonal by Löwdin's method, and our own script averages over energy, so counts and shares are approximate.", "A shell's centre is the mean energy of the middle 80% of its filled states, over all its element's atoms, and its marks are the means around their 10% and 90% points. Its count includes its share of the bonds, so a formally empty shell has one too.", "Energies are from the Fermi level, and states are counted down to −12 eV, or −17 for Sc 3d. A shell may have gaps between its marks, so its centre is a mean and needn't be a level. Weight in a distant band can pull a mark far out, and the centre too.", "Densities of states are of both spins, and are converged to about 5%, except beside narrow peaks and in dips. Those at the Fermi level are averaged over about 0.1 eV, so beside a steep edge they take in its tail.", "The rest of the states lies in shells that aren't named, such as most elements' outer s, or in no orbital, as between the atoms. Most metals' empty p shells aren't projected on, so their neighbours' counts and shares take in part of that weight.", "The d shell of Sc is wide enough to take in part of the neighbours' states, so its weight in the filled states and at the Fermi level can be too high."], "caution": "The crystal's structure or ground state is in some doubt; see the notes after the results.", "values": {"filled_shells": {"Sc 3d": {"electrons_per_atom": 1.9, "centre_eV": -1.87, "lower_mark_eV": -4.9, "upper_mark_eV": -0.3}, "Ni 3d": {"electrons_per_atom": 8.9, "centre_eV": -1.86, "lower_mark_eV": -2.3, "upper_mark_eV": -1.2}, "Ag 4d": {"electrons_per_atom": 9.7, "centre_eV": -5.69, "lower_mark_eV": -5.9, "upper_mark_eV": -5.2}}, "states_at_the_fermi_level_per_eV_per_atom": 0.74, "mean_states_per_eV_per_atom_in_ranges_from_the_fermi_level": {"−1.5 to 0 eV": 0.62, "−0.3 to 0 eV": 0.71, "0 to 0.3 eV": 0.7, "0 to 1.5 eV": 1.0}, "shares_at_the_fermi_level_percent": {"Sc 3d": 51, "Ni 3d": 17, "Ag 4d": 3, "the rest": 29}, "states_at_the_fermi_level_per_eV_per_atom_of_its_element": {"Sc 3d": 0.76, "Ni 3d": 0.51, "Ag 4d": 0.079}}, "structure": {"cell": {"a": 6.577}, "sites": [["Sc", "8c", 0.25, 0.25, 0.25], ["Ni", "4a", 0, 0, 0], ["Ag", "4b", 0.5, 0.5, 0.5]], "relaxed_in": "r²SCAN", "starting_structure": "a calculated one from the Alexandria database"}, "ground_state": {"method": "r²SCAN", "program": "our DFT code", "energy_above_hull_meV_per_atom": 58, "magnetic_order": "none"}, "notes_on_the_results": {"notes": ["Within 1.5 eV of the Fermi level the density of states, per eV and atom and averaged over about 0.1 eV, is highest (2.31) at +0.90 eV. It stays above half of that from +0.63 to +1.03 eV. Within 1.5 eV of the Fermi level it is lowest (0.21) at +1.15 eV.", "The remaining notes are on the crystal's structure and ground state.", "Another structure of this formula, one from Alexandria in space group P4/mmm, lies 55 meV per atom below the crystal."]}, "run_times": {"this_property": ["Our DFT code, r²SCAN single point with density of states (4 atoms, 9×9×9 k-mesh, 17×17×17 k-mesh for the density of states): 15 s on 4 vCPUs (Intel Xeon)."]}}